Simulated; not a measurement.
{"formula": "InO(OH)", "space_group": "Pmn2_1", "property": "elastic stiffness", "method": {"name": "r²SCAN, from the stresses under strains of about 1% with the atoms relaxed, at 0 K", "program": "dft", "known_error": "In our tests of r²SCAN on semiconductors and insulators without moments, the bulk modulus was typically 6% from the measured one (167 crystals), and the shear modulus 4%, mostly too high (57)."}, "notes": ["The constants are the independent ones, in Voigt's notation, with x along a and y in the plane of a and b.", "The first three moduli are a polycrystal's, as Hill's means of Reuss's and Voigt's bounds, and they give the sound speeds and the Debye temperature. The hydrostatic bulk modulus is a single crystal's, in the limit of zero pressure. The minimum conductivity is Cahill's estimate of what vibrations alone would carry in the same solid fully disordered, at high temperature, and isn't the crystal's.", "An elastically stable crystal can still have unstable vibrations.", "The remaining notes are on the crystal's structure and ground state.", "The gap in r²SCAN is typically 20 to 30% too narrow, by our tests."], "values": {"bulk_modulus_GPa": 133, "shear_modulus_GPa": 67.4, "young_modulus_GPa": 173, "poisson_ratio": 0.28, "elastically_stable": true, "elastic_constants_GPa": {"C11": 255, "C12": 80.7, "C13": 89.7, "C22": 192, "C23": 94.4, "C33": 224, "C44": 101, "C55": 54.6, "C66": 56.6}, "density_g_per_cm3": 6.12, "hydrostatic_bulk_modulus_GPa": 132, "bulk_modulus_bounds_GPa": [132, 133], "shear_modulus_bounds_GPa": [65.4, 69.4], "universal_anisotropy_index": 0.32, "bulk_over_shear_modulus": 1.97, "young_moduli_along_x_y_z_GPa": [207, 143, 166], "linear_compressibilities_along_x_y_z_per_TPa": [2.11, 3.22, 2.26], "longitudinal_sound_speed_km_per_s": 6.03, "transverse_sound_speed_km_per_s": 3.32, "mean_sound_speed_km_per_s": 3.7, "debye_temperature_K": 511, "minimum_lattice_thermal_conductivity_W_per_m_K": 1.5}, "measured": ["Measured: density 6.25 g/cm³ (X-ray density)."], "structure": {"cell": {"a": 3.294, "b": 4.604, "c": 5.294}, "sites": [["In", "2a", 0, 0.2261, 0], ["O", "2a", 0, 0.0217, 0.3614], ["O", "2a", 0, 0.4842, 0.6377], ["H", "2a", 0, 0.3065, 0.5227]], "relaxed_in": "r²SCAN", "starting_structure": "a measured one from the Crystallography Open Database"}, "ground_state": {"method": "r²SCAN", "program": "dft", "energy_above_hull_meV_per_atom": 0, "magnetic_order": "none"}, "run_times": {"this_property": ["r²SCAN relaxation in a fixed cell for the elastic constants, 7 runs (8 atoms, 224 k-points): from 9 s (1 step) to 28 s (6 steps) on 4 vCPUs (AMD EPYC), summing to 2.7 min."]}}